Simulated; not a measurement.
{"formula": "Ba3SrY2Sb2O12", "space_group": "R3", "property": "band gap", "method": {"name": "HSE06, without phonons or spin–orbit coupling, but for the values that name the coupling", "program": "dft"}, "notes": ["Whether the gap is direct is left open, since the calculated cell is nearly 2 copies of a smaller one, whose bands it folds together.", "The change that spin–orbit coupling makes to the gap is from HSE06 made self-consistent with it."], "structure": {"cell": {"a": 5.944, "c": 28.988}, "sites": [["Ba", "3a", 0, 0, 0], ["Ba", "3a", 0, 0, 0.2497], ["Ba", "3a", 0, 0, 0.4997], ["Sr", "3a", 0, 0, 0.7484], ["Y", "3a", 0, 0, 0.3754], ["Y", "3a", 0, 0, 0.874], ["Sb", "3a", 0, 0, 0.1241], ["Sb", "3a", 0, 0, 0.6252], ["O", "9b", 0.0187, 0.5349, 0.2522], ["O", "9b", 0.0213, 0.5629, 0.7515], ["O", "9b", 0.1404, 0.3517, 0.8301], ["O", "9b", 0.1499, 0.3545, 0.3319]], "relaxed_in": "r²SCAN", "starting_structure": "a calculated one from the Materials Project"}, "values": {"band_gap_eV": 5.72, "gap_type": null, "least_direct_gap_eV": null, "band_gap_with_spin_orbit_eV": 5.72}, "ground_state": {"method": "r²SCAN", "program": "dft", "energy_above_hull_meV_per_atom": 9, "band_gap_eV": 4.75, "band_gap_with_spin_orbit_eV": 4.76, "magnetic_order": "none"}, "notes_on_the_results": {"notes": ["The remaining notes are on the crystal's structure and ground state.", "The crystal's relaxation began in space group P1 with 20 atoms in the primitive cell, and ended within 0.03 Å of the higher symmetry of space group R3."], "on_the_method": {"known_error": "In our tests on crystals other than halides to which it gave 4 to 6 eV, HSE06 missed 14 measured band gaps by 0.4 eV on average, nearly always too narrow, and 28 edges of absorption by as much, either way."}}, "run_times": {"this_property": ["HSE06 single point with band energies, 2 runs (20 atoms): 33 s (18 k-points, bands at 1 k-point) and 57 s (24 k-points, bands at 5 k-points) on 16 vCPUs.", "HSE06+SOC single point with band energies (20 atoms, 18 k-points, bands at 1 k-point): 2.9 min on 32 vCPUs (AMD EPYC).", "Together these used 1.9 vCPU-hours."]}}